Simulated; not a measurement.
{"formula": "Ca2NiGe3", "space_group": "Pmm2", "property": "relaxed structure and formation energy", "method": {"name": "r²SCAN", "program": "dft", "known_error": "On alloys and other crystals with few anions or none in our tests, it missed measured formation enthalpies by 0.05 eV per atom and volumes by 1.5% on average. Its competing phases and elements may have used any of our builds. Put on one zero, their energies agreed within 0.13 meV per atom in nine of ten, but about one magnetic run in fifty ended in another state."}, "notes": ["A learned potential took the relaxation's first steps, and DFT finished it. No distortion of lower symmetry was looked for, except any that an order of spins or orbitals brings, so the crystal may be unstable against one.", "The hull is built from a list of measured and predicted phases of these elements, in the same method. Most of those were relaxed by a learned potential and then loosely by DFT, which in a few left the potential's cell as it was.", "In our tests the cohesive energies of 22 transition metals missed by 0.4 eV per atom on average, and a compound carries its elements' errors in proportion.", "The states at the Fermi level are averaged over about 0.1 eV.", "A label such as Ca1 counts that element's sites, in the structure's order.", "The formation energy is relative to fcc Ca, ferromagnetic fcc Ni and diamond Ge."], "structure": {"cell": {"a": 4.031, "b": 4.383, "c": 7.209}, "sites": [["Ca", "1a", 0, 0, 0], ["Ca", "1c", 0.5, 0, 0.4816], ["Ni", "1b", 0, 0.5, 0.3173], ["Ge", "1b", 0, 0.5, 0.6316], ["Ge", "1d", 0.5, 0.5, 0.1737], ["Ge", "1d", 0.5, 0.5, 0.8315]], "relaxed_in": "r²SCAN", "before_relaxation": {"source": "a calculated one from the Alexandria database", "space_group": "Pmm2", "cell": {"a": 4.131, "b": 4.366, "c": 7.24}, "sites": [["Ca", "1a", 0, 0, 0], ["Ca", "1c", 0.5, 0, 0.4804], ["Ni", "1b", 0, 0.5, 0.3129], ["Ge", "1b", 0, 0.5, 0.6301], ["Ge", "1d", 0.5, 0.5, 0.1757], ["Ge", "1d", 0.5, 0.5, 0.8303]]}}, "values": {"formation_energy_eV_per_atom": -0.589, "energy_above_hull_meV_per_atom": 43, "cohesive_energy_eV_per_atom": 4.0, "band_gap_eV": 0.0, "states_at_fermi_level_per_eV_per_atom": 0.38, "unenhanced_sommerfeld_coefficient_mJ_per_K2_per_mol_of_atoms": 0.89, "density_g_per_cm3": 4.65, "volume_Å3_per_atom": 21.22, "magnetic_order": "none", "dimensions_of_bonding": 3, "is_polar": true, "nearest_neighbours_Å": {"Ni–Ge": 2.27, "Ge–Ge": 2.47, "Ca–Ge": 3.12, "Ca–Ni": 3.17}, "neighbours": {"Ca1": "2 Ni at 3.17 Å and 10 Ge (4 at 3.22, 4 at 3.23 and 2 at 3.44 Å)", "Ca2": "8 Ge (2 at 3.12, 4 at 3.17 and 2 at 3.34 Å) and 4 Ni at 3.20 Å", "Ni": "3 Ge at 2.27 Å and 6 Ca (2 at 3.17 and 4 at 3.20 Å)", "Ge1": "1 Ni at 2.27 Å, 2 Ge at 2.48 Å and 6 Ca (4 at 3.17 and 2 at 3.44 Å)", "Ge2": "2 Ni at 2.27 Å, 1 Ge at 2.47 Å and 6 Ca (2 at 3.12 and 4 at 3.23 Å)", "Ge3": "3 Ge (1 at 2.47 and 2 at 2.48 Å) and 6 Ca (4 at 3.22 and 2 at 3.34 Å)"}, "lowest_mixture_of_other_formulas": [{"formula": "CaNiGe2", "space_group": "Cmcm", "share_of_atoms": 0.667, "formation_energy_eV_per_atom": -0.57, "structure_is_from": "the Materials Project"}, {"formula": "CaGe", "space_group": "Cmcm", "share_of_atoms": 0.333, "formation_energy_eV_per_atom": -0.757, "structure_is_from": "the Materials Project"}], "energy_above_that_mixture_meV_per_atom": 43}, "notes_on_the_results": {"notes": ["Another structure of this formula, one from Alexandria in space group Fmmm, lies 27 meV per atom below the crystal. That structure has a formation energy of −0.616 eV per atom and 21.1 Å³ per atom, and is listed with 12 atoms in its primitive cell. On its own mesh of k-points, that structure's gap is zero in r²SCAN.", "No lower state came from starting with parallel or opposed spins."]}, "run_times": {"relaxation_and_ground_state": ["The learned potential PET-OMat, first guess at the structure, which DFT may not use (6 atoms): 8 s on 4 vCPUs (AMD EPYC).", "r²SCAN single point, 14 runs: from 13 s (6 atoms, 240 k-points, light settings) to 44 s (12 atoms, 120 k-points, spin-polarised, light settings) on 4 vCPUs (Intel Xeon), summing to 6.6 min.", "r²SCAN relaxation (6 atoms, 300 k-points, 5 steps): 33 s on 4 vCPUs (Intel Xeon).", "r²SCAN relaxation (6 atoms, 720 k-points, 5 steps): 25 s on 16 vCPUs (Intel Xeon).", "r²SCAN single point with band energies (6 atoms, 336 k-points, bands at 296 k-points): 18 s on 16 vCPUs (Intel Xeon).", "Together these used 41 vCPU-minutes."]}}